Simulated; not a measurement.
{"formula": "Cu3Sn4", "space_group": "C2/m", "property": "Bader charges", "method": {"name": "r²SCAN, with Bader's analysis of the density", "program": "our DFT code", "known_error": "In our tests on over 100 crystals, our DFT code's and VASP's mean charges of an element differed by 0.01 e in the median, and by about 0.3 e at most, in perchlorates, where our DFT code's match a calculation with all the electrons."}, "notes": ["Sites are numbered by element in the order of the structure's list, and are given only where an element's atoms differ by 0.05 e or more.", "A Bader charge is not an oxidation state: in a salt it's usually smaller, and in an alloy it also counts how the atoms share the space.", "Our own script averages the atoms' charges, and gives any maximum of the density on a bond between two like atoms of a non-metal or metalloid to those atoms.", "Electrons between the atoms, as in an electride, count as an atom's unless the density has a maximum there.", "The values leave out spin–orbit coupling.", "The remaining notes are on the crystal's structure and ground state.", "r²SCAN puts grey tin, the reference for Sn, about 0.1 eV per atom too far below white tin, the metal (against the real difference in Mehl et al., arXiv:2010.07168). So a metal's formation energy can be about 0.1 eV too high for each Sn atom, as our fit to measured intermetallics also finds, with a wide scatter. That changes its energy above the hull only where elemental Sn is a competing phase."], "values": {"mean_charges_e": {"Cu": -0.21, "Sn": 0.16}, "charges_of_unlike_sites_e": {"Cu1": -0.27, "Cu2": -0.18}, "mean_basin_volumes_Å3": {"Cu": 14.5, "Sn": 23.6}}, "structure": {"cell": {"a": 12.5, "b": 4.225, "c": 5.472, "beta": 107.55}, "sites": [["Cu", "2a", 0, 0, 0], ["Cu", "4i", 0.2135, 0, 0.3467], ["Sn", "4i", 0.1742, 0, 0.8187], ["Sn", "4i", 0.4345, 0, 0.6866]], "relaxed_in": "r²SCAN", "starting_structure": "a calculated one from the Alexandria database"}, "ground_state": {"method": "r²SCAN", "program": "our DFT code", "energy_above_hull_meV_per_atom": 78, "magnetic_order": "none"}, "run_times": {"this_property": ["Our DFT code, r²SCAN single point with Bader charges (7 atoms, 720 k-points): 13 s on 16 vCPUs (AMD EPYC)."]}}